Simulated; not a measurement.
{"subject": "Zn₂SnO₄ with Sb on 6.25% of the Sn sites (7.7×10²⁰ cm⁻³)", "series": ["Dopants on 6.25% of the Sn sites of Zn₂SnO₄ (7.7×10²⁰ cm⁻³)", "Sb on Sn in Zn₂SnO₄"], "host": {"name": "Zn₂SnO₄", "space_group": "P4_122", "conventional_vectors_ang": {"a": [6.133, 0.0, 0.0], "b": [0.0, 6.133, 0.0], "c": [0.0, 0.0, 8.615]}, "about": "Its lattice was relaxed beforehand in our DFT code, with r²SCAN. It's an inverse spinel with its octahedral Zn and Sn ordered.", "conduction_edge_at": "Γ", "valence_edge_at": "0.56 of the way from Γ to Z"}, "cell": {"about": "One neutral dopant in a periodic cell with the undoped lattice, so the dopants form an ordered array, all of them substitutional, with no pairs, clusters or compensating defects. It doesn't show whether so much can be dissolved, or how much of it would be active in a real sample. In particular, one neutral dopant can't form a negative DX centre by taking another's electron.", "formula": "Zn32Sn15O64Sb", "nearest_dopants_apart_ang": 12.2, "vectors_ang": [[6.133, 6.133, 8.615], [6.133, -6.133, -8.615], [-6.133, 6.133, -8.615]]}, "structure": {"method": "r²SCAN in VASP 6.6.1 (our patched build), on a k-mesh of 3×3×3, through Γ, with our own optimiser. PBEsol first relaxed 6 starts with no symmetry in a cell of 56 atoms: the dopant on its site, with its neighbours moved out or in, with a bond broken in either of two ways, and shaken. r²SCAN then relaxed the lowest few there, each with the symmetry that it nearly had, and the best once more with no symmetry and a bond stretched. The lowest, and up to three others that might be lower at this concentration, were then relaxed in this cell. A form with less symmetry is taken only if it's lower by about 0.03 eV. In r²SCAN, a dopant whose valence differs from the replaced atom's began with a moment, and unless one is given lost it, or was lower without it. A hybrid's own relaxation, which wasn't run, might trap a carrier that this leaves free.", "site": "Sn site, beside 6 O", "point_group": "2", "keeps_the_site's_symmetry": true, "dopant's_move_ang": 0.02, "bonds_ang": ["O 1.977", "O 1.977", "O 2.016", "O 2.016", "O 2.042", "O 2.042"], "the_replaced_atom's_bonds_ang": ["O 2.035", "O 2.035", "O 2.080", "O 2.080", "O 2.112", "O 2.112"], "atoms_near_the_dopant_ang": ["Sb 0.000 0.000 0.000", "O 1.445 -1.349 0.031", "O -1.445 -1.349 -0.031", "O 0.112 0.126 2.009", "O -0.112 0.126 -2.009", "O 1.435 1.450 0.070", "O -1.435 1.450 -0.071", "Zn -3.091 -0.074 -0.003", "Zn 3.091 -0.074 0.003", "Zn 1.700 -1.458 2.171", "Zn -1.700 -1.458 -2.171", "Sn 1.646 1.627 2.164", "Sn -1.646 1.627 -2.164", "Zn -1.500 -3.027 1.098", "Zn 1.500 -3.027 -1.098", "Zn -1.541 0.106 3.245", "Zn 1.541 0.106 -3.245", "O 2.995 0.110 2.084", "O -2.995 0.110 -2.084", "Zn -1.506 3.152 1.098", "Zn 1.506 3.152 -1.098", "O 0.153 -3.012 2.233", "O -0.153 -3.012 -2.233", "O 3.124 0.113 -2.083", "O -3.124 0.113 2.083", "O 0.145 3.099 2.235", "O -0.145 3.099 -2.235"]}, "lattice_strain": {"method": "r²SCAN in VASP 6.6.1 (our patched build): the doped cell's stress, less the undoped cell's and corrected for the plane waves' cutoff and the forces left on its atoms, over the host's stiffness. This is the strain that would free the cell, to first order, averaged over the dopant's orientations. It includes the free carriers' own effect. The bands below are at the undoped lattice, and the gap's further change is the undoped host's under this strain, in r²SCAN.", "known_error": "Against measured lattices, for 17 dopants in Si, Ge, diamond, GaAs, GaSb and two oxides, the median error in the strain over the dopants' density was 0.25 Å³, or 9%, with every sign right, which passed our check. In those oxides, Nb's in SrTiO₃ was 1% too large, and Sn's in In₂O₃ 37% too small. It has no layered host.", "mean_linear_strain_percent": 0.116, "by_axis_percent": {"across c": 0.13, "along c": 0.09}, "linear_strain_over_the_dopants'_density_ang3": 1.51, "gap's_further_change_eV": -0.014}, "bands": {"method": "Each method is a self-consistent run in VASP 6.6.1 (our patched build) on the structure above, with a Gaussian smearing of 0.08 eV and no spin–orbit coupling. Our own script unfolds its orbitals by projecting them on the host's Bloch states. A doped cell's band edge is where most of the weight of the host's edge state has gone, so the dopant's own states may lie in the gap beyond it. Where the dopant splits degenerate states, an edge or valley is the mean of those that fold onto one k-point of the cell. Changes are from the same cell with no dopant, and an edge's own shift is against the mean potential at the cores of the host's atoms beyond the dopant's neighbours. A share on an atom is that of the weight within all the atoms' spheres. Carriers count as free where over half of their orbital (or 35%, if that gives a whole number of them) lies on the host's few states nearest the edge, or nearly all on its nearest dozen, and the edge itself holds some. Two filled orbitals that share one such state evenly count as one. The plane waves reach 430 eV, with the PAW files O_GW, Sb_GW, Sn_d and Zn_GW. The undoped host's Fermi surface for that many carriers comes from fine k-meshes of its primitive cell, in the same method, at 0 K, and gives the rigid bands' values. The unfolded band's shift and slope at one pair of k-points then give the values with the dopant, and those with the same carriers in a uniform background in its place. Those points lie away from the array's Bragg planes, on HSE06's surface for the nearest of 0.5, 1, 2 or 3 carriers in the cell. An ordered array also slows an orbital just by mixing in the host's states that it folds nearby, as a random alloy wouldn't. So the slope is divided by that which the same mixture of up to 14 of the nearest would have in the rigid bands. The Fermi level and the edges keep the array's repulsion between those states, except among nearly level ones, whose mean is taken. The optical mass is ne²/ε₀ωp², with ωp unscreened, so a measured plasma edge lies lower by about √ε∞. It has no enhancement by phonons. None of these functionals has the carriers' dynamical screening, which narrows a real doped crystal's gap, and only the hybrid has part of their exchange. The absorption edge is the lowest vertical transition that the carriers don't block, whether or not it's allowed, with no excitons or band tails. The band that holds no carriers is taken to shift as its edge does. The array folds host states near the conduction edge onto each other, and the dopant's self-consistent potential mixes them. The scattering potential is the root-mean-square matrix element between those that first become nearly level, about 1.11 eV from the edge and 0.63 Å⁻¹ apart, times the cell's volume. Where a second band is nearly level at the same wavevector, the mean includes the element with it too, which may be zero by symmetry. In the Born approximation the rate of scattering between them goes as its square. It isn't a mobility, and says nothing of scattering between other states. It's left out where the dopant mixes them strongly with further levels.", "known_error": "The masses missed our check against measured plasma energies: for 10 pairs of host and dopant, HSE06's median error was 32%, and the meta-GGAs' 19 to 34%. In HSE06, Mo in In₂O₃ got no mass, and counts as a miss. P in Ge was within 1%, Sn in In₂O₃ about 10% too light, C in GaAs 45% too heavy, and Nb in SrTiO₃ 65% too light. Two labs' masses for Al in ZnO themselves differ by a factor of 1.8. The rise of the absorption edge, or of the Fermi level over the valence edge, missed our check: for 10 donors in oxides and GaN, HSE06's was always above the measured one, by a median of 0.24 eV, or 82%, and the meta-GGAs' by 0.23 to 0.29 eV. It had the right order in 39 of the 41 pairs of one lab's samples that differ by over 0.05 eV. The gap's narrowing by carriers missed our check: for Si in β-Ga₂O₃ and Zn in GaAs, HSE06 gave only about 12% of that inferred from measurements, and the meta-GGAs about 5%. In our tests on F in ZnO and Al in Si, a cutoff of 620 eV with finer grids moved the meta-GGAs' change of gap, Fermi level and mass by at most 1%. For Al in 54 atoms of Si, a finer k-mesh moved HSE06's by 3%, 1% and under 1%. The array's shape matters. For 147 dopants in two shapes of cell, scaled to one concentration, r²SCAN's change of gap differed by a median of 0.012 eV (28% of it), and for one in ten by over 0.04 eV, or more than its own size. Between two shapes of cell, for 120 donors and acceptors in r²SCAN, the dopant's effect on the Fermi level differed by a median of 0.006 eV (2% of its depth), and for one in ten by over 0.04 eV (9%). Its effect on the mass differed by under 4% of the mass for nine in ten. ", "r²SCAN, a meta-GGA": {"k_mesh": "3×3×3, through Γ", "spin": "It was run without spin.", "outcome": "Each dopant gives 1 free electron to the host's conduction band, or 7.7×10²⁰ cm⁻³.", "undoped_gap_eV": 2.006, "gap_change_eV": -0.059, "conduction_edge": {"shift_eV": -0.089, "weight_kept_percent": 99, "on_the_dopant_percent": 3.3}, "valence_edge": {"shift_eV": -0.03, "weight_kept_percent": 99, "on_the_dopant_percent": 0.0, "split_between": [{"shift_eV": -0.238, "weight_percent": 9}, {"shift_eV": -0.01, "weight_percent": 90}]}, "free_electrons": {"with_the_dopant": {"fermi_level_above_the_conduction_edge_eV": 0.957, "fermi_level_above_the_valence_edge_eV": 2.904, "absorption_edge's_rise_eV": 0.89, "optical_mass_in_electron_masses": 0.4, "unscreened_plasma_energy_eV": 1.63}, "undoped_in_a_uniform_background": {"gap_change_eV": -0.01, "fermi_level_above_the_conduction_edge_eV": 0.969, "absorption_edge's_rise_eV": 0.952, "optical_mass_in_electron_masses": 0.398, "unscreened_plasma_energy_eV": 1.64}, "undoped_with_rigid_bands": {"fermi_level_above_the_conduction_edge_eV": 0.966, "absorption_edge's_rise_eV": 0.959, "optical_mass_in_electron_masses": 0.399, "optical_mass_by_axis": {"across c": 0.396, "along c": 0.403}, "unscreened_plasma_energy_eV": 1.63, "states_at_the_fermi_level_per_eV_cm3": 1.5e+21}, "rigid_bands'_change_with_spin_orbit_coupling": {"fermi_level's_depth_eV": 0.0, "optical_mass_percent": 0}}, "band_at_the_fermi_surface": {"slope_over_the_undoped_band's": 1.0, "with_only_the_seven_nearest_put_down_to_the_array": 0.99, "with_the_array's_own_slowing": 0.97, "weight_kept_percent": 96, "on_the_dopant_percent": 4.5, "mostly_in_its_shell": "s", "on_the_replaced_atom_when_undoped_percent": 1.3}, "scattering_potential_for_electrons_eV_ang3": 82.0}, "TASK, a meta-GGA made for band gaps": {"k_mesh": "3×3×3, through Γ", "spin": "It was run without spin.", "outcome": "Each dopant gives 1 free electron to the host's conduction band, or 7.7×10²⁰ cm⁻³.", "undoped_gap_eV": 2.894, "gap_change_eV": -0.092, "conduction_edge": {"shift_eV": -0.122, "weight_kept_percent": 98, "on_the_dopant_percent": 4.5}, "valence_edge": {"shift_eV": -0.03, "weight_kept_percent": 99, "on_the_dopant_percent": 0.0, "split_between": [{"shift_eV": -0.254, "weight_percent": 7}, {"shift_eV": -0.012, "weight_percent": 91}]}, "free_electrons": {"with_the_dopant": {"fermi_level_above_the_conduction_edge_eV": 0.865, "fermi_level_above_the_valence_edge_eV": 3.667, "absorption_edge's_rise_eV": 0.763, "optical_mass_in_electron_masses": 0.42, "unscreened_plasma_energy_eV": 1.59}, "undoped_in_a_uniform_background": {"gap_change_eV": -0.028, "fermi_level_above_the_conduction_edge_eV": 0.893, "absorption_edge's_rise_eV": 0.855, "optical_mass_in_electron_masses": 0.414, "unscreened_plasma_energy_eV": 1.6}, "undoped_with_rigid_bands": {"fermi_level_above_the_conduction_edge_eV": 0.888, "absorption_edge's_rise_eV": 0.878, "optical_mass_in_electron_masses": 0.416, "optical_mass_by_axis": {"across c": 0.414, "along c": 0.421}, "unscreened_plasma_energy_eV": 1.6, "states_at_the_fermi_level_per_eV_cm3": 1.6e+21}}, "band_at_the_fermi_surface": {"slope_over_the_undoped_band's": 0.99, "with_only_the_seven_nearest_put_down_to_the_array": 0.98, "with_the_array's_own_slowing": 0.93, "weight_kept_percent": 92, "on_the_dopant_percent": 7.3, "mostly_in_its_shell": "s", "on_the_replaced_atom_when_undoped_percent": 1.5}, "scattering_potential_for_electrons_eV_ang3": 120.0}, "LAK, a meta-GGA made for gaps and bonding": {"k_mesh": "3×3×3, through Γ", "spin": "It was run without spin.", "outcome": "Each dopant gives 1 free electron to the host's conduction band, or 7.7×10²⁰ cm⁻³.", "undoped_gap_eV": 2.267, "gap_change_eV": -0.058, "conduction_edge": {"shift_eV": -0.087, "weight_kept_percent": 99, "on_the_dopant_percent": 3.4}, "valence_edge": {"shift_eV": -0.03, "weight_kept_percent": 98, "on_the_dopant_percent": 0.0, "split_between": [{"shift_eV": -0.243, "weight_percent": 9}, {"shift_eV": -0.009, "weight_percent": 90}]}, "free_electrons": {"with_the_dopant": {"fermi_level_above_the_conduction_edge_eV": 0.935, "fermi_level_above_the_valence_edge_eV": 3.145, "absorption_edge's_rise_eV": 0.871, "optical_mass_in_electron_masses": 0.4, "unscreened_plasma_energy_eV": 1.63}, "undoped_in_a_uniform_background": {"gap_change_eV": -0.004, "fermi_level_above_the_conduction_edge_eV": 0.947, "absorption_edge's_rise_eV": 0.937, "optical_mass_in_electron_masses": 0.399, "unscreened_plasma_energy_eV": 1.63}, "undoped_with_rigid_bands": {"fermi_level_above_the_conduction_edge_eV": 0.945, "absorption_edge's_rise_eV": 0.939, "optical_mass_in_electron_masses": 0.399, "optical_mass_by_axis": {"across c": 0.398, "along c": 0.403}, "unscreened_plasma_energy_eV": 1.63, "states_at_the_fermi_level_per_eV_cm3": 1.5e+21}}, "band_at_the_fermi_surface": {"slope_over_the_undoped_band's": 1.0, "with_only_the_seven_nearest_put_down_to_the_array": 0.99, "with_the_array's_own_slowing": 0.97, "weight_kept_percent": 97, "on_the_dopant_percent": 4.6, "mostly_in_its_shell": "s", "on_the_replaced_atom_when_undoped_percent": 1.4}, "scattering_potential_for_electrons_eV_ang3": 84.0}, "no_result": {"HSE06": "It wasn't run in this cell."}, "agreement": "The methods agree on the number of free carriers. At the undoped lattice the gap narrows in r²SCAN, TASK and LAK. Against the rigid bands', the optical mass changes by no more than 8% in r²SCAN, TASK and LAK."}, "run_times": ["PBEsol relaxation of a doped cell in VASP, 6 runs (56 atoms): 215 to 900 s each on 8 vCPUs (Intel Xeon).", "r²SCAN relaxation of a doped cell in VASP, 3 runs (56 to 112 atoms): 1,412 to 4,311 s each on 32 vCPUs (AMD EPYC, Intel Xeon).", "r²SCAN bands of the doped cell in VASP (112 atoms): 3,614 s on 32 vCPUs (AMD EPYC).", "r²SCAN bands of the undoped cell in VASP (112 atoms): 1,622 s on 32 vCPUs (AMD EPYC).", "r²SCAN bands of the undoped cell with carriers in a uniform background in VASP (112 atoms): 1,968 s on 32 vCPUs (AMD EPYC).", "TASK bands of the doped cell in VASP (112 atoms): 3,552 s on 32 vCPUs (Intel Xeon).", "TASK bands of the undoped cell in VASP (112 atoms): 1,733 s on 32 vCPUs (Intel Xeon).", "TASK bands of the undoped cell with carriers in a uniform background in VASP (112 atoms): 1,496 s on 32 vCPUs (Intel Xeon).", "LAK bands of the doped cell in VASP (112 atoms): 2,254 s on 32 vCPUs (AMD EPYC).", "LAK bands of the undoped cell in VASP (112 atoms): 1,839 s on 32 vCPUs (AMD EPYC).", "LAK bands of the undoped cell with carriers in a uniform background in VASP (112 atoms): 2,019 s on 32 vCPUs (AMD EPYC).", "r²SCAN stress of the doped cell in VASP (112 atoms): 8,259 s on 32 vCPUs (AMD EPYC).", "r²SCAN stress of the undoped cell in VASP (112 atoms): 1,840 s on 32 vCPUs (Intel Xeon)."]}